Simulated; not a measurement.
{"formula": "V12RhGe3", "space_group": "Pmmm", "property": "orbital make-up of the electronic states", "method": {"name": "r²SCAN, with Löwdin's projections of the states", "program": "our DFT code", "known_error": "In our tests on 61 crystals, our DFT code and VASP agreed within 0.05 eV on a centre and 1 point on a share nine times in ten, but another choice of orbitals often changes a share by 10 to 60% of itself, and typically moves a centre by 0.1 eV, or by 0.3 for an early metal's d and 0.7 for a metal's p."}, "notes": ["Our DFT code projects the states on free atoms' orbitals, made orthogonal by Löwdin's method, and our own script averages over energy, so counts and shares are approximate.", "A shell's centre is the mean energy of the middle 80% of its filled states, over all its element's atoms, and its marks are the means around their 10% and 90% points. Its count includes its share of the bonds, so a formally empty shell has one too.", "Energies are from the Fermi level, and states are counted down to −12 eV, or −17 for V 3d, Ge 4s and Ge 4p. A shell may have gaps between its marks, so its centre is a mean and needn't be a level. Weight in a distant band can pull a mark far out, and the centre too.", "Densities of states are of both spins, and are converged to about 5%, except beside narrow peaks and in dips. Those at the Fermi level are averaged over about 0.1 eV, so beside a steep edge they take in its tail.", "The rest of the states lies in shells that aren't named, such as most elements' outer s, or in no orbital, as between the atoms. Most metals' empty p shells aren't projected on, so their neighbours' counts and shares take in part of that weight."], "values": {"filled_shells": {"V 3d": {"electrons_per_atom": 4.0, "centre_eV": -1.63, "lower_mark_eV": -4.0, "upper_mark_eV": -0.3}, "Rh 4d": {"electrons_per_atom": 8.1, "centre_eV": -3.8, "lower_mark_eV": -4.6, "upper_mark_eV": -2.0}, "Ge 4s": {"electrons_per_atom": 1.3, "centre_eV": -9.74, "lower_mark_eV": -10.4, "upper_mark_eV": -6.9}, "Ge 4p": {"electrons_per_atom": 3.3, "centre_eV": -3.76, "lower_mark_eV": -5.4, "upper_mark_eV": -1.7}}, "states_at_the_fermi_level_per_eV_per_atom": 0.99, "mean_states_per_eV_per_atom_in_ranges_from_the_fermi_level": {"−1.5 to 0 eV": 1.14, "−0.3 to 0 eV": 1.12, "0 to 0.3 eV": 0.81, "0 to 1.5 eV": 0.78}, "shares_at_the_fermi_level_percent": {"V 3d": 86, "Ge 4p": 3, "Rh 4d": 2, "the rest": 9}, "states_at_the_fermi_level_per_eV_per_atom_of_its_element": {"V 3d": 1.14, "Rh 4d": 0.36, "Ge 4s": 0.015, "Ge 4p": 0.14}}, "structure": {"cell": {"a": 4.732, "b": 4.733, "c": 9.486}, "sites": [["V", "2m", 0, 0.2512, 0], ["V", "2n", 0, 0.2463, 0.5], ["V", "2s", 0.5, 0, 0.1186], ["V", "2s", 0.5, 0, 0.3694], ["V", "4x", 0.2504, 0.5, 0.2504], ["Rh", "1f", 0.5, 0.5, 0], ["Ge", "1h", 0.5, 0.5, 0.5], ["Ge", "2q", 0, 0, 0.2514]], "relaxed_in": "r²SCAN", "starting_structure": "a calculated one from the Alexandria database"}, "ground_state": {"method": "r²SCAN", "program": "our DFT code", "energy_above_hull_meV_per_atom": 5, "magnetic_order": "none"}, "notes_on_the_results": {"notes": ["Within 1.5 eV of the Fermi level the density of states, per eV and atom and averaged over about 0.1 eV, is highest (1.33) at the lower end of that range. Within 1.5 eV of the Fermi level it is lowest (0.52) at +0.75 eV."]}, "run_times": {"this_property": ["Our DFT code, r²SCAN single point with density of states (16 atoms, 256 k-points, 1,372-point k-mesh for the density of states): 55 s on 16 vCPUs (AMD EPYC)."]}}